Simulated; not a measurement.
{"series": "The ions of Co(EtCp)X, in the gas", "what_changes": "the ligand X", "about": "These values are gathered from the members' own records, and the series may have further members that aren't given here. A pair of members is compared in the methods that have both. The methods disagree on it if two put it in opposite orders, each by more than any stated margin, and it's otherwise too close to tell if one is within that margin. Signs are counted likewise. A percentage is null where the mean size is within the margin. Agreement between methods doesn't show that they're right.", "quantities": [{"quantity": "the vertical ionisation energy, in eV", "methods_and_checks": ["Single points in PySCF, in a triple-zeta basis with diffuse functions (quadruple zeta for CCSD(T)), on ωB97X-D3(BJ) structures, with a shared spin–orbit shift and, unless the value is vertical, zero-point energy. A member may never have been made. The check that follows covers only the members that are marked as within it. On 24 measured vertical ionisation energies of transition metals' compounds (d⁰ and d¹⁰ halides and oxides, metallocenes and two carbonyls), ωB97M-V is off by a mean of 0.22 eV (2.3%), which passes the limit of 5% that was set beforehand, as do its trends."], "members": [{"member": "Co(EtCp)2 (X = EtCp, ethylcyclopentadienyl)", "note": "It's within the check. The double hybrid lies 0.76 eV outside the other functionals' range for this value. Either side may be wrong, as where one determinant describes a species badly.", "ωB97M-V": 5.49, "PBE0-D3(BJ)": 5.42, "r²SCAN-D4": 5.19, "B2GP-PLYP-D3(BJ)": 4.43}, {"member": "Co(EtCp)H (X = H)", "note": "In ωB97M-V, Co(EtCp)H⁺ at the neutral's structure is a mixture of spins (⟨S²⟩ is 2.55, against 2.00 for a pure triplet), and no energy is corrected for that.", "ωB97M-V": 8.1, "PBE0-D3(BJ)": 8.0, "r²SCAN-D4": 7.82, "B2GP-PLYP-D3(BJ)": 8.23, "CCSD(T)": 8.16}, {"member": "Co(EtCp)F (X = F)", "note": "In ωB97M-V, Co(EtCp)F⁺ at the neutral's structure is a mixture of spins (⟨S²⟩ is 2.61, against 2.00 for a pure triplet), and no energy is corrected for that.", "ωB97M-V": 8.38, "PBE0-D3(BJ)": 8.3, "r²SCAN-D4": 8.07, "B2GP-PLYP-D3(BJ)": 8.5}, {"member": "Co(EtCp)(OH) (X = OH, hydroxo)", "note": "In ωB97M-V, Co(EtCp)(OH)⁺ at the neutral's structure is a mixture of spins (⟨S²⟩ is 2.56, against 2.00 for a pure triplet), and no energy is corrected for that.", "ωB97M-V": 8.02, "PBE0-D3(BJ)": 7.89, "r²SCAN-D4": 7.6, "B2GP-PLYP-D3(BJ)": 8.14}], "agreement": {"margin": 0.05, "all methods": {"on_each_member's_sign": {"agree": 4, "disagree": 0}, "on_each_pair's_order": {"agree": 6, "disagree": 0}}, "PBE0-D3(BJ) against ωB97M-V": {"on_each_member's_sign": {"agree": 4, "disagree": 0}, "on_each_pair's_order": {"agree": 6, "disagree": 0}, "mean_difference": -0.095, "mean_absolute_difference_as_percent_of_the_mean_size": 1.3, "mean_absolute_difference_in_changes_between_members_as_percent_of_their_mean_size": 2.3}, "r²SCAN-D4 against ωB97M-V": {"on_each_member's_sign": {"agree": 4, "disagree": 0}, "on_each_pair's_order": {"agree": 6, "disagree": 0}, "mean_difference": -0.327, "mean_absolute_difference_as_percent_of_the_mean_size": 4.4, "mean_absolute_difference_in_changes_between_members_as_percent_of_their_mean_size": 4.9}, "B2GP-PLYP-D3(BJ) against ωB97M-V": {"on_each_member's_sign": {"agree": 4, "disagree": 0}, "on_each_pair's_order": {"agree": 6, "disagree": 0}, "mean_difference": -0.172, "mean_absolute_difference_as_percent_of_the_mean_size": 4.8, "mean_absolute_difference_in_changes_between_members_as_percent_of_their_mean_size": 40.8}}}, {"quantity": "the adiabatic ionisation energy, in eV", "methods_and_checks": ["Single points in PySCF, in a triple-zeta basis with diffuse functions (quadruple zeta for CCSD(T)), on ωB97X-D3(BJ) structures, with a shared spin–orbit shift and, unless the value is vertical, zero-point energy. A member may never have been made. Each ion has the lowest form that any start reached. Other isomers weren't searched for, and may lie lower. The check that follows covers only the members that are marked as within it. On 23 measured adiabatic ionisation energies of transition metals' compounds (small oxides, carbonyls, Cp compounds and three monofluorides), ωB97M-V is off by a mean of 0.22 eV (2.9%), which passes the limit of 5% that was set beforehand, as do its trends."], "members": [{"member": "Co(EtCp)2 (X = EtCp, ethylcyclopentadienyl)", "note": "It's within the check. The double hybrid lies 0.89 eV outside the other functionals' range for this value. Either side may be wrong, as where one determinant describes a species badly.", "ωB97M-V": 5.3, "PBE0-D3(BJ)": 5.19, "r²SCAN-D4": 4.96, "B2GP-PLYP-D3(BJ)": 4.07}, {"member": "Co(EtCp)H (X = H)", "note": "Co(EtCp)H⁺ has 1 stretched or broken Co–H bond (2.32 Å) and 1 new C–H contact at a bonding distance (1.12 Å). So this value isn't comparable with an intact ion's.", "ωB97M-V": 7.21, "PBE0-D3(BJ)": 7.24, "r²SCAN-D4": 7.3, "B2GP-PLYP-D3(BJ)": 6.92, "CCSD(T)": 7.3}, {"member": "Co(EtCp)F (X = F)", "note": "The methods disagree on the spin of Co(EtCp)F⁺: the singlet is lower in r²SCAN-D4, by up to 0.29 eV. The relaxed Co(EtCp)F⁺ is taken as the triplet in every method. In ωB97M-V, Co(EtCp)F⁺ is a mixture of spins (⟨S²⟩ is 2.53, against 2.00 for a pure triplet), and no energy is corrected for that.", "ωB97M-V": 8.12, "PBE0-D3(BJ)": 8.03, "r²SCAN-D4": 7.79, "B2GP-PLYP-D3(BJ)": 8.26}, {"member": "Co(EtCp)(OH) (X = OH, hydroxo)", "note": "The triplet of Co(EtCp)(OH)⁺ lies too close to its singlet to be sure of its spin.", "ωB97M-V": 7.72, "PBE0-D3(BJ)": 7.62, "r²SCAN-D4": 6.92, "B2GP-PLYP-D3(BJ)": 6.72}], "agreement": {"margin": 0.05, "all methods": {"on_each_member's_sign": {"agree": 4, "disagree": 0}, "on_each_pair's_order": {"agree": 5, "disagree": 1}}, "PBE0-D3(BJ) against ωB97M-V": {"on_each_member's_sign": {"agree": 4, "disagree": 0}, "on_each_pair's_order": {"agree": 6, "disagree": 0}, "mean_difference": -0.0675, "mean_absolute_difference_as_percent_of_the_mean_size": 1.2, "mean_absolute_difference_in_changes_between_members_as_percent_of_their_mean_size": 4.8}, "r²SCAN-D4 against ωB97M-V": {"on_each_member's_sign": {"agree": 4, "disagree": 0}, "on_each_pair's_order": {"agree": 5, "disagree": 1}, "mean_difference": -0.345, "mean_absolute_difference_as_percent_of_the_mean_size": 5.5, "mean_absolute_difference_in_changes_between_members_as_percent_of_their_mean_size": 29.9}, "B2GP-PLYP-D3(BJ) against ωB97M-V": {"on_each_member's_sign": {"agree": 4, "disagree": 0}, "on_each_pair's_order": {"agree": 5, "disagree": 1}, "mean_difference": -0.595, "mean_absolute_difference_as_percent_of_the_mean_size": 9.4, "mean_absolute_difference_in_changes_between_members_as_percent_of_their_mean_size": 53.7}}}, {"quantity": "the adiabatic electron affinity, in eV", "methods_and_checks": ["Single points in PySCF, in a triple-zeta basis with diffuse functions (quadruple zeta for CCSD(T)), on ωB97X-D3(BJ) structures, with a shared spin–orbit shift and, unless the value is vertical, zero-point energy. A member may never have been made. Each ion has the lowest form that any start reached. Other isomers weren't searched for, and may lie lower. The check that follows covers only the members that are marked as within it. On 36 measured adiabatic electron affinities of transition metals' compounds (mostly oxides and carbonyls, with only two halides), ωB97M-V is off by a mean of 0.20 eV (9.8%), which passes the limit of 12% that was set beforehand, as do its trends."], "members": [{"member": "Co(EtCp)2 (X = EtCp, ethylcyclopentadienyl)", "ωB97M-V": 0.8, "PBE0-D3(BJ)": 0.71, "r²SCAN-D4": 0.49, "B2GP-PLYP-D3(BJ)": 0.78}, {"member": "Co(EtCp)H (X = H)", "ωB97M-V": 1.06, "PBE0-D3(BJ)": 0.94, "r²SCAN-D4": 1.16, "B2GP-PLYP-D3(BJ)": 1.41, "CCSD(T)": 1.14}, {"member": "Co(EtCp)F (X = F)", "ωB97M-V": 1.19, "PBE0-D3(BJ)": 1.14, "r²SCAN-D4": 1.31, "B2GP-PLYP-D3(BJ)": 1.63}, {"member": "Co(EtCp)(OH) (X = OH, hydroxo)", "ωB97M-V": 0.95, "PBE0-D3(BJ)": 0.89, "r²SCAN-D4": 1.07, "B2GP-PLYP-D3(BJ)": 1.4}], "agreement": {"margin": 0.05, "all methods": {"on_each_member's_sign": {"agree": 4, "disagree": 0}, "on_each_pair's_order": {"agree": 5, "disagree": 0, "too_close_to_tell": 1}}, "PBE0-D3(BJ) against ωB97M-V": {"on_each_member's_sign": {"agree": 4, "disagree": 0}, "on_each_pair's_order": {"agree": 5, "disagree": 0, "too_close_to_tell": 1}, "mean_difference": -0.08, "mean_absolute_difference_as_percent_of_the_mean_size": 8.0, "mean_absolute_difference_in_changes_between_members_as_percent_of_their_mean_size": 18.8}, "r²SCAN-D4 against ωB97M-V": {"on_each_member's_sign": {"agree": 4, "disagree": 0}, "on_each_pair's_order": {"agree": 6, "disagree": 0}, "mean_difference": 0.0075, "mean_absolute_difference_as_percent_of_the_mean_size": 16.3, "mean_absolute_difference_in_changes_between_members_as_percent_of_their_mean_size": 102.3}, "B2GP-PLYP-D3(BJ) against ωB97M-V": {"on_each_member's_sign": {"agree": 4, "disagree": 0}, "on_each_pair's_order": {"agree": 5, "disagree": 0, "too_close_to_tell": 1}, "mean_difference": 0.305, "mean_absolute_difference_as_percent_of_the_mean_size": 31.5, "mean_absolute_difference_in_changes_between_members_as_percent_of_their_mean_size": 117.2}}}, {"quantity": "the peak of the total cross section for ionisation by electrons, in Å²", "methods_and_checks": ["The binary-encounter-Bethe (BEB) model, on PySCF's Hartree–Fock orbitals with its threshold moved to DFT's ionisation energy, or on G₀W₀'s levels from ωB97X-D3(BJ). Both have core potentials beyond Ne. On 1 measured peak cross section of a transition metal's compound, BEB on Hartree–Fock's levels is off by 0.30 Å² (2.0%), but that is too few to judge."], "members": [{"member": "Co(EtCp)2 (X = EtCp, ethylcyclopentadienyl)", "BEB on Hartree–Fock's levels": 33.4, "BEB on G₀W₀'s levels": 40.6}, {"member": "Co(EtCp)H (X = H)", "BEB on Hartree–Fock's levels": 18.6, "BEB on G₀W₀'s levels": 20.9}, {"member": "Co(EtCp)F (X = F)", "BEB on Hartree–Fock's levels": 18.4, "BEB on G₀W₀'s levels": 21.2}, {"member": "Co(EtCp)(OH) (X = OH, hydroxo)", "BEB on Hartree–Fock's levels": 19.7, "BEB on G₀W₀'s levels": 22.6}], "agreement": {"BEB on G₀W₀'s levels against BEB on Hartree–Fock's levels": {"on_each_member's_sign": {"agree": 4, "disagree": 0}, "on_each_pair's_order": {"agree": 5, "disagree": 1}, "mean_difference": 3.8, "mean_absolute_difference_as_percent_of_the_mean_size": 16.9, "mean_absolute_difference_in_changes_between_members_as_percent_of_their_mean_size": 32.1}}}, {"quantity": "the mean static electronic polarisability, in Å³", "methods_and_checks": ["ωB97M-V without its VV10 term, in PySCF, with all electrons in x2c-TZVPPall and diffuse functions. The polarisability is the electronic part alone, from the dipole in small static fields. The check that follows covers only the members that are marked as within it. On 16 measured polarisabilities (of hydrides, halides, three metallocenes and OsO4), ωB97M-V is off by a mean of 0.31 Å³ (3.6%), which passes the limit of 6% that was set beforehand, as do its trends."], "members": [{"member": "Co(EtCp)2 (X = EtCp, ethylcyclopentadienyl)", "ωB97M-V": 25.8}, {"member": "Co(EtCp)H (X = H)", "ωB97M-V": 15.8}, {"member": "Co(EtCp)F (X = F)", "ωB97M-V": 14.8}, {"member": "Co(EtCp)(OH) (X = OH, hydroxo)", "ωB97M-V": 15.8}]}]}